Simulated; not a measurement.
{"formula": "Ce6RuBr10", "space_group": "P-1", "property": "Bader charges", "method": {"name": "r²SCAN+U (U = 1 eV on Ce), with Bader's analysis of the density", "program": "our DFT code", "known_error": "In our tests on over 100 crystals, our DFT code's and VASP's mean charges of an element differed by 0.01 e in the median, and by about 0.3 e at most, in perchlorates, where our DFT code's match a calculation with all the electrons."}, "notes": ["Sites are numbered by element in the order of the structure's list, and are given only where an element's atoms differ by 0.05 e or more.", "A Bader charge is not an oxidation state: in a salt it's usually smaller, and in an alloy it also counts how the atoms share the space.", "Our own script averages the atoms' charges, and gives any maximum of the density on a bond between two like atoms of a non-metal or metalloid to those atoms.", "The remaining notes are on the crystal's structure and ground state.", "r²SCAN+U can choose the wrong magnetic order, or give one to a crystal that really has none."], "caution": "The crystal's structure or ground state is in some doubt; see the notes after the results.", "values": {"mean_charges_e": {"Ce": 1.61, "Ru": -2.33, "Br": -0.73}, "charges_of_unlike_sites_e": {"Ce1": 1.59, "Ce2": 1.55, "Ce3": 1.69, "Br1": -0.74, "Br2": -0.73, "Br3": -0.74, "Br4": -0.7, "Br5": -0.76}, "mean_basin_volumes_Å3": {"Ce": 23.5, "Ru": 34.6, "Br": 41.8}}, "structure": {"cell": {"a": 7.762, "b": 9.489, "c": 9.501, "alpha": 109.51, "beta": 106.89, "gamma": 97.38}, "sites": [["Ce", "2i", 0.0257, 0.903, 0.7016], ["Ce", "2i", 0.1264, 0.759, 0.0481], ["Ce", "2i", 0.3827, 0.2011, 0.1534], ["Ru", "1a", 0, 0, 0], ["Br", "2i", 0.0904, 0.8293, 0.3715], ["Br", "2i", 0.1919, 0.6388, 0.7341], ["Br", "2i", 0.2555, 0.4618, 0.0832], ["Br", "2i", 0.3649, 0.283, 0.4713], ["Br", "2i", 0.4501, 0.0782, 0.8254]], "relaxed_in": "r²SCAN+U (U = 1 eV on Ce)", "starting_structure": "a guess, made by putting other elements into another crystal's structure, and relaxing or resizing it with learned potentials"}, "ground_state": {"method": "r²SCAN+U", "program": "our DFT code", "energy_above_hull_meV_per_atom": 0, "magnetic_order": "antiferromagnetic", "kind_of_order_is_decided_in_this_method": false}, "notes_on_the_results": {"notes": ["The basins leave out 3% of the cell, where the density is under 0.001 electrons per bohr³.", "The remaining notes are on the crystal's structure and ground state.", "One compound that might be among its lowest competing phases, Ce₃RuBr₃ (structure by analogy, space group P2_1/m, with 14 atoms in its primitive cell), went uncalculated, so the energy above the hull may be too low.", "The magnetic order is undecided, since the lowest states are too close to rank with confidence.", "The gap depends on the order: in r²SCAN+U and on the same k-points, another state, with a net moment of 8.0 μB per formula unit, has a gap that is 0.08 eV narrower.", "The crystal has moments on Ru, which has no U, and in our tests on such compounds the gap in r²SCAN+U was typically a third of HSE06's.", "The ground state leaves out spin–orbit coupling, which is strong on Ru, and can change or remove the moments, and with them the order and any gap."]}, "run_times": {"this_property": ["Our DFT code, r²SCAN+U single point with Bader charges (34 atoms, 48 k-points, spin-polarised): 11 min on 16 vCPUs (Intel Xeon)."]}}